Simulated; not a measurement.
{"formula": "Hf2CoIr", "space_group": "Fm-3m", "property": "altermagnetism and spin splitting", "method": {"name": "r²SCAN", "program": "dft", "known_error": "Its classing of a given order agreed with a second analysis for all 137 antiferromagnets in our tests, so it is as sure as the calculated order and structure."}, "notes": ["These values belong to the calculated collinear order, which may well not be the real one, and another order would have others.", "In the calculated order, spins are opposed in half of the Co–Co pairs at 4.56 Å and in all at 6.45 Å. The real crystal's pattern can be another.", "The values leave out spin–orbit coupling.", "The remaining notes are on the crystal's structure and ground state.", "r²SCAN can give a metal moments that are too large, or that the real one lacks, and can choose the wrong order."], "caution": "The crystal's structure or ground state is in some doubt; see the notes after the results.", "values": {"is_altermagnet": false, "largest_spin_moment_within_a_sphere_μB": 1.62}, "structure": {"cell": {"a": 6.455}, "sites": [["Hf", "8c", 0.25, 0.25, 0.25], ["Co", "4a", 0, 0, 0], ["Ir", "4b", 0.5, 0.5, 0.5]], "relaxed_in": "r²SCAN", "starting_structure": "a calculated one from the Alexandria database"}, "ground_state": {"method": "r²SCAN", "program": "dft", "energy_above_hull_meV_per_atom": 0, "magnetic_order": "antiferromagnetic", "kind_of_order_is_decided_in_this_method": false}, "notes_on_the_results": {"notes": ["It isn't an altermagnet, since a translation takes one spin's atoms to the other's, which makes the two spins' bands the same at every k-point. None of the orders that were searched is one.", "The remaining notes are on the crystal's structure and ground state.", "The magnetic order is undecided, since the lowest states are too close to rank with confidence."]}}